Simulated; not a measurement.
{"film": "amorphous CaMgSi₂O₆", "guest": "Hf", "charge": "+4", "method": "Plane-wave PAW DFT in our DFT code, at Γ, in fixed periodic cells with one added atom of the guest. Many starts were proposed by a learned potential, and r²SCAN found every structure here, with a cutoff of 330 eV, coarse grids and a held total spin. Energies are single points at those structures, with a free spin and the program's search for lower electronic states, in r²SCAN, r²SCAN+rVV10 and PBEsol at 570 eV, and in HSE06 and DD-PBE0 at 510 eV. (The cutoffs are smooth, and the program's warnings quote their upper ends, 10% higher.) Another method may prefer another site, spin or path than r²SCAN's. DD-PBE0 is PBE0 with 1/ε∞ of exact exchange, here 0.38. A full shell with a wide gap was tested for a magnetic state only in r²SCAN. There is no spin–orbit coupling, and no thermal or zero-point term. A cell's highest filled and lowest empty Kohn–Sham levels are given where they lie at the guest, shifted for its images, which can put them outside the gap.", "cells": "The film is modelled by 6 periodic cells, with no surface, which were chosen from 8 for a low energy, a wide gap and few dangling bonds. First the learned potential PET-MAD-S 1.6 quenched them from the melt at a median rate of about 70 K/ps, with springs to keep hot anions from pairing. r²SCAN, in an earlier build of our DFT code, then aged each by keeping whichever of over 100 local disturbances lowered it, and r²SCAN+rVV10 relaxed it to zero stress. This record uses 2 of them.", "check_against_measurements": "This film and charge haven't been checked. In the method's main check, which it missed, singly charged ions' barriers in SiO₂ and As₂Se₃ were about a quarter too low. Six looser comparisons were from 56% too low to 31% too high, and four disputed or doubtful measurements were missed by factors of 2 to 9.", "known_errors": "Cells' barriers scatter by a median 21% of their mean. A missed chain leaves a barrier too high, and a missed site too low. Searched twice as hard from another seed, 11 barriers under 2.8 eV moved by a mean of 7% (37% at worst). Higher ones are usually too high: 11 moved by a mean of 12% (39% at worst), mostly downwards. The RPA, at r²SCAN's structures, differed from 113 full shells' barriers by a mean of 4%, and VASP's r²SCAN from 14 barriers by 1%. In cells four times as large, 9 barriers at charge +1 moved by a mean of 1.4%, and 3 other saddles weren't found again. Real films have rarer and deeper traps, and other defects, than a few small cells do.", "film_alone": {"atoms_in_a_cell": {"Ca": 11, "Mg": 11, "O": 66, "Si": 22}, "density_g_per_cm3": 2.88, "r²SCAN_permittivity_at_Γ_as_a_median_of_three_cells": {"static": 7.91, "optical": 2.63}, "gap_at_Γ_eV": {"r²SCAN": 4.8, "r²SCAN+rVV10": 4.7, "PBEsol": 4.13, "HSE06": 5.9, "DD-PBE0": 7.95}}, "definitions": "A cell's barrier is the highest top on the lowest chain of hops found that takes the guest from its lowest site to a site at least 10 Å away, and counts from the lowest site. The search, in r²SCAN, pulled the guest from the low sites in many directions, ran elastic bands between some of them, converged the saddles that mattered, and relaxed to both sides of each. The other methods were run only at the first site and r²SCAN's one or two highest tops, so they can miss their own highest. It's that atom's own barrier, with no field and no other defect. The charge is the whole cell's, and the barrier has no correction for its images. The film's strain energy is that of its atoms as they stand, with the guest taken away, over the untouched film. Its lasting change compares the last site with the first, each emptied and relaxed. Two of the film's atoms count as bonded up to 0.33 Å over their covalent radii's sum, unless both are Si, Ge, B or P and they share two or more N, O or C neighbours. A bond is listed as broken or made only if their distance also changes by over 0.5 Å, and a metal's contacts with metals, Si or Ge aren't listed.", "this_charge's_mean_energy_over_the_stablest_at_mid-gap_eV": {"r²SCAN": 0.0, "HSE06": 0.0}, "mean_barrier_eV": {"r²SCAN": 6.25, "r²SCAN+rVV10": 6.27, "PBEsol": 5.89, "HSE06": 6.19, "DD-PBE0": 6.24}, "methods_spread_percent_of_r²SCAN's": 6, "methods_agree_on_the_cells'_order": true, "rates": {"about": "log₁₀ of the rate a second of such a move, from each method's mean barrier, with an assumed prefactor of 10¹³ a second, no field, and the film and the charge unchanged. An error of 0.2 eV is 1.5 powers of ten at 400 °C.", "100 °C": {"r²SCAN": -71.4, "r²SCAN+rVV10": -71.7, "PBEsol": -66.6, "HSE06": -70.6, "DD-PBE0": -71.3, "r²SCAN's_slowest_and_fastest_cells": [-90.3, -52.4]}, "400 °C": {"r²SCAN": -33.8, "r²SCAN+rVV10": -33.9, "PBEsol": -31.1, "HSE06": -33.3, "DD-PBE0": -33.7, "r²SCAN's_slowest_and_fastest_cells": [-44.3, -23.3]}}, "by_cell": {"cell 1": {"search": "20 paths that a learned potential proposed, 401 pulls and 14 bands met 307 sites and 83 converged saddles, in 25,910 force calls, of which the last 5,390 gained little or nothing. It had gone on from a lower site that was found after it first ended.", "barrier_eV": {"r²SCAN": 4.84, "r²SCAN+rVV10": 4.86, "PBEsol": 4.59, "HSE06": 4.89, "DD-PBE0": 5.02}, "r²SCAN": {"lowest_site": {"film's_bonds_changed": {"broken": {"Ca–O": 9, "Mg–O": 5}, "made": {"Ca–O": 5, "Mg–O": 3}}, "neighbours_Å": "O 2.02, O 2.07, O 2.11, O 2.16, O 2.20, O 2.24, O 2.59", "guest's_Bader_charge_e": 2.78, "cell's_moment_μB": 0, "film's_strain_energy_eV": 9.34, "atoms_within_3.6_Å_of_the_guest_xyz": "O -0.26 -1.99 0.28; O -0.04 1.44 1.49; O -0.81 0.73 -1.81; O -2.12 -0.01 0.42; O 1.94 -0.27 1.00; O 1.49 -0.67 -1.53; O 1.67 1.79 -0.86; Si 2.57 0.58 -1.54; Mg 0.13 -0.84 -3.00; Mg -1.51 2.66 1.08; Si -2.12 1.78 -1.88; Si 0.32 1.39 3.09; Si 2.69 0.87 1.94; Si 0.06 -3.29 1.21"}, "highest_top": {"distance_from_the_lowest_site_Å": 6.9, "film's_bonds_changed_since_then": {"broken": {"Ca–O": 15, "Mg–O": 8}, "made": {"Ca–O": 17, "Mg–O": 6}}, "neighbours_Å": "O 1.91, O 2.01, O 2.08, O 2.19, O 2.31, O 2.73", "guest's_Bader_charge_e": 2.7, "cell's_moment_μB": 0, "lowest_empty_level": {"over_the_film's_valence_edge_eV": 2.65, "share_on_the_guest": 0.42}, "film's_strain_energy_eV": 12.09, "atoms_within_3.6_Å_of_the_guest_xyz": "O -1.91 0.02 -0.04; O 0.06 1.51 -1.32; O 1.00 -1.64 0.78; O 0.55 -0.80 -1.96; O 2.30 0.23 -0.02; Si 0.92 0.70 -2.45; O 1.18 1.55 1.91; Si 2.59 -1.45 0.36; Si 2.50 1.63 0.84; O -0.14 -0.14 3.35; Ca -2.22 1.36 -2.18; Si -3.35 0.63 0.52"}, "hops": [{"top_eV": 3.14, "top_is": "the highest point of a pull or a band, as no saddle converged", "neighbours_at_the_top_Å": "O 2.01, O 2.03, O 2.07, O 2.17, O 2.24, O 2.26, O 2.88", "next_site_eV": 0.07, "neighbours_there_Å": "O 2.03, O 2.07, O 2.10, O 2.15, O 2.19, O 2.25, O 2.57", "guest_moves_Å": 0.0, "film's_largest_move_Å": 0.8, "lesser_sites_passed": 2}, {"top_eV": 4.13, "neighbours_at_the_top_Å": "O 1.98, O 2.06, O 2.12, O 2.15, O 2.17, O 2.24", "next_site_eV": 1.2, "neighbours_there_Å": "O 1.95, O 1.99, O 2.01, O 2.06, O 2.15", "guest_moves_Å": 3.0, "film's_largest_move_Å": 3.4, "lesser_sites_passed": 5}, {"top_eV": 4.42, "top_is": "the highest point of a pull or a band, as no saddle converged", "neighbours_at_the_top_Å": "O 1.98, O 2.03, O 2.07, O 2.13, O 2.60", "next_site_eV": 2.11, "neighbours_there_Å": "O 1.97, O 2.03, O 2.03, O 2.14, O 2.18", "guest_moves_Å": 3.2, "film's_largest_move_Å": 3.2, "lesser_sites_passed": 4}, {"top_eV": 4.84, "top_is": "the highest point of a pull or a band, as no saddle converged", "neighbours_at_the_top_Å": "O 1.91, O 2.01, O 2.08, O 2.19, O 2.31, O 2.73", "next_site_eV": 3.25, "neighbours_there_Å": "O 1.97, O 2.02, O 2.03, O 2.25, O 2.28, O 2.35", "guest_moves_Å": 2.2, "film's_largest_move_Å": 2.0}, {"top_eV": 4.77, "neighbours_at_the_top_Å": "O 1.93, O 1.96, O 2.01, O 2.25, O 2.43, O 2.53", "next_site_eV": 1.16, "neighbours_there_Å": "O 1.98, O 1.99, O 2.08, O 2.13, O 2.16, O 2.25", "guest_moves_Å": 2.9, "film's_largest_move_Å": 2.0, "lesser_sites_passed": 1}, {"top_eV": 4.83, "neighbours_at_the_top_Å": "O 1.90, O 2.03, O 2.09, O 2.32, O 2.39, O 2.88", "next_site_eV": 4.25, "neighbours_there_Å": "O 1.91, O 2.00, O 2.04, O 2.28, O 2.36, O 2.50", "guest_moves_Å": 1.6, "film's_largest_move_Å": 2.6}], "film's_bonds_changed_at_the_end": {"broken": {"Ca–O": 19, "Mg–O": 4}, "made": {"Ca–O": 20, "Mg–O": 5, "Si–O": 1}}, "lasting_change_in_the_film_eV": 0.31}}, "cell 2": {"search": "4 paths that a learned potential proposed, 714 pulls (217 of them drawing together atoms of the film that had lost a bond) and 17 bands met 560 sites and 47 converged saddles, in 45,397 force calls, of which the last 7,989 gained little or nothing. It had gone on from a lower site that was found after it first ended.", "barrier_eV": {"r²SCAN": 7.65, "r²SCAN+rVV10": 7.68, "PBEsol": 7.19, "HSE06": 7.49, "DD-PBE0": 7.47}, "r²SCAN": {"lowest_site": {"film's_bonds_changed": {"broken": {"Ca–O": 16, "Mg–O": 14, "Si–O": 4}, "made": {"Ca–O": 17, "Mg–O": 19, "Si–O": 3}}, "neighbours_Å": "O 1.99, O 2.06, O 2.18, O 2.22, O 2.23, O 2.26, O 2.68", "guest's_Bader_charge_e": 2.79, "cell's_moment_μB": 0, "film's_strain_energy_eV": 8.78, "atoms_within_3.6_Å_of_the_guest_xyz": "O -1.20 -0.02 -1.58; O 1.46 -1.21 -0.81; O -0.96 -1.85 0.62; O 0.19 0.23 2.20; O 1.67 1.41 0.42; O -1.12 1.96 0.13; O 0.99 1.52 -1.97; Mg -0.88 2.23 -1.93; Si 2.01 2.27 -0.97; Si -2.62 -2.00 0.58; O -3.25 -0.55 0.60; Ca 3.24 -0.33 0.87; Mg -3.10 1.36 0.75; Si 2.37 -1.34 -2.25; Si -1.78 -0.13 -3.12"}, "highest_top": {"distance_from_the_lowest_site_Å": 9.0, "film's_bonds_changed_since_then": {"broken": {"Ca–O": 17, "Mg–O": 11, "Si–O": 3}, "made": {"Ca–O": 13, "Mg–O": 10, "Si–O": 3}}, "neighbours_Å": "O 1.96, O 1.96, O 2.02, O 2.17, O 2.26, O 2.86", "guest's_Bader_charge_e": 2.7, "cell's_moment_μB": 0, "lowest_empty_level": {"over_the_film's_valence_edge_eV": 2.02, "share_on_the_guest": 0.63}, "film's_strain_energy_eV": 10.26, "atoms_within_3.6_Å_of_the_guest_xyz": "O 0.35 -0.78 1.76; O 0.94 1.29 -1.13; O 0.79 -1.31 -1.32; O -1.75 0.67 -1.09; O -1.82 -1.14 0.69; Si -2.74 0.10 0.13; Si -0.95 -1.76 2.04; O 0.76 2.57 1.01; Mg 2.74 -1.36 -0.41; O -2.57 1.21 1.23; Si 1.40 2.75 -0.53; Mg 0.49 0.87 -3.12; Si 0.17 -2.74 -1.96; O 3.01 -0.34 1.51; O 1.86 -2.73 0.82; O -1.07 -3.12 -1.04"}, "hops": [{"top_eV": 4.3, "top_is": "the highest point of a pull or a band, as no saddle converged", "neighbours_at_the_top_Å": "O 1.91, O 2.00, O 2.01, O 2.11, O 2.24, O 2.75", "next_site_eV": 0.62, "neighbours_there_Å": "O 1.97, O 2.02, O 2.12, O 2.18, O 2.33, O 2.48, O 2.51", "guest_moves_Å": 0.2, "film's_largest_move_Å": 1.2}, {"top_eV": 2.55, "top_is": "the highest point of a pull or a band, as no saddle converged", "neighbours_at_the_top_Å": "O 1.96, O 2.01, O 2.13, O 2.26, O 2.53, O 2.55, O 2.58, O 2.59", "next_site_eV": 0.67, "neighbours_there_Å": "O 1.97, O 2.01, O 2.12, O 2.20, O 2.47, O 2.53, O 2.65, O 2.66", "guest_moves_Å": 0.2, "film's_largest_move_Å": 1.2, "lesser_sites_passed": 1}, {"top_eV": 3.6, "top_is": "the highest point of a pull or a band, as no saddle converged", "neighbours_at_the_top_Å": "O 2.01, O 2.05, O 2.05, O 2.10, O 2.56, O 2.58, O 2.94", "next_site_eV": 1.44, "neighbours_there_Å": "O 1.98, O 2.08, O 2.08, O 2.12, O 2.20, O 2.34", "guest_moves_Å": 2.5, "film's_largest_move_Å": 1.9, "lesser_sites_passed": 2}, {"top_eV": 6.63, "neighbours_at_the_top_Å": "O 1.92, O 2.04, O 2.06, O 2.24, O 2.26, O 2.53", "next_site_eV": 4.5, "neighbours_there_Å": "O 1.95, O 2.01, O 2.08, O 2.08, O 2.11, O 2.95", "guest_moves_Å": 3.8, "film's_largest_move_Å": 1.6, "lesser_sites_passed": 3}, {"top_eV": 6.19, "neighbours_at_the_top_Å": "O 1.91, O 2.00, O 2.01, O 2.09, O 2.19, O 2.88", "next_site_eV": 1.39, "neighbours_there_Å": "O 2.00, O 2.06, O 2.06, O 2.10, O 2.18, O 2.38, O 2.73", "guest_moves_Å": 2.4, "film's_largest_move_Å": 4.3, "lesser_sites_passed": 1}, {"top_eV": 7.65, "neighbours_at_the_top_Å": "O 1.96, O 1.96, O 2.02, O 2.17, O 2.26, O 2.86", "next_site_eV": 6.52, "neighbours_there_Å": "O 2.02, O 2.09, O 2.14, O 2.23, O 2.26, O 2.38, O 2.42, O 2.43", "guest_moves_Å": 3.4, "film's_largest_move_Å": 1.3, "lesser_sites_passed": 4}], "film's_bonds_changed_at_the_end": {"broken": {"Ca–O": 22, "Mg–O": 11, "Si–O": 3}, "made": {"Ca–O": 17, "Mg–O": 9, "Si–O": 4}}}}}, "doubts": ["Some of these results are doubtful; see the notes after them."], "notes_on_the_results": {"doubts": ["The highest top in cell 1 is the highest point of a pull or a band, as no saddle converged, so it's rough, and more often too high than too low."]}, "run_times": ["further relaxations at one charge, in r²SCAN at the searches' cutoff, in our DFT code, 2 runs (111 atoms): 74 to 80 s each on one H100.", "a stretch of the search for hops, in r²SCAN at the searches' cutoff, in our DFT code, 8 runs (111 atoms): 338 to 2,511 s each on one H100.", "searches for saddles and their ends with a learned potential, and not DFT, 8 runs (111 atoms): 406 to 784 s each on one shared H100.", "saddles from proposed paths, in r²SCAN at the searches' cutoff, in our DFT code, 3 runs (111 atoms): 133 to 214 s each on one H100.", "relaxations of the film with the guest taken out, in r²SCAN at the searches' cutoff, in our DFT code, 4 runs (110 atoms): 177 to 809 s each on 4 vCPUs (AMD EPYC 9755).", "single points in r²SCAN, with the search for lower states, in our DFT code, 10 runs (110 to 111 atoms): 96 to 593 s each on 8 vCPUs (AMD EPYC 9755).", "single points in r²SCAN, then r²SCAN+rVV10, then PBEsol, with the search for lower states, in our DFT code, 5 runs (111 atoms): 119 to 190 s each on 8 vCPUs (AMD EPYC 9755).", "single points in HSE06, then DD-PBE0, with the search for lower states, in our DFT code, 5 runs (111 atoms): 17 to 31 s each on one H100."]}